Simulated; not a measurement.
{"formula": "Nb5Fe", "space_group": "Cmmm", "property": "magnetic moments under pressure", "method": {"name": "r²SCAN, from cells of slightly less and more volume with the shape and atoms relaxed, at 0 K", "program": "dft", "known_error": "In our tests of r²SCAN on three strongly magnetic metals, the net moment's fall with pressure was within 12% of the measured one in two of them, but three times too small in YFe₂, and in 29 crystals whose d ln m/d ln V was 1 or more, another meta-GGA found no magnetic order in half, and typically differed by a factor of two in the rest."}, "notes": ["The remaining notes are on the crystal's structure and ground state.", "r²SCAN puts the magnetic metals Cr, Fe and Co too low in energy beside many of their compounds, so one that has been made can seem unstable, most of all where that element is among its competing phases.", "r²SCAN can give a metal moments that are too large, or that the real one lacks, and can choose the wrong order."], "caution": "The crystal's structure or ground state is in some doubt; see the notes after the results.", "structure": {"cell": {"a": 4.624, "b": 13.457, "c": 3.261}, "sites": [["Nb", "2a", 0, 0, 0], ["Nb", "4i", 0, 0.3396, 0], ["Nb", "4j", 0, 0.1646, 0.5], ["Fe", "2c", 0.5, 0, 0.5]], "relaxed_in": "r²SCAN", "starting_structure": "a calculated one from the Alexandria database"}, "values": {"log_moment_slope_with_log_volume": 2.96, "hydrostatic_bulk_modulus_GPa": 164}, "ground_state": {"method": "r²SCAN", "program": "dft", "energy_above_hull_meV_per_atom": 60, "magnetic_order": "antiferromagnetic"}, "notes_on_the_results": {"notes": ["With 2% less and more volume (steps of 0.02 in ln V), and the shape and atoms relaxed, in the same magnetic order, the pressure changes by +3.42 and −3.15 GPa, which is a bulk modulus of 164 GPa. Each 1% of volume changes a by 0.36%, b by 0.24% and c by 0.40%.", "The integral of the spin density's size, which is 0.61 μB per atom, changes by −6.07% when squeezed and by +5.77% when stretched, so d ln m/d ln V is 2.96.", "The remaining notes are on the crystal's structure and ground state.", "Another structure of this formula, one from Alexandria in space group P4/mmm, lies 15 meV per atom below the crystal."]}, "run_times": {"this_property": ["r²SCAN relaxation in a fixed cell, 8 runs (12 atoms, 432 k-points, spin-polarised): from 13 s to 52 s (both of those: 1 step) on 16 vCPUs, summing to 4.4 min."]}}